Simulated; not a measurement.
{"subject": "Diffusion of one Cu adatom on Pt(111) with a quarter monolayer of N", "series": ["Adatoms on Pt(111) with a quarter monolayer of N, in which the adatom changes", "Cu adatoms on Pt(111), with a quarter monolayer of an adsorbate, in which the adsorbate changes"], "substrate": "The cell has Pt₆₄N₄ and one adatom, in 11.10 × 11.10 Å at 60°, and is 23.6 Å high. It was cut from the fcc crystal (a = 3.926 Å in r²SCAN+rVV10), with close-packed rows along x, and its lowest 32 atoms are held. The added element's arrangement is a chosen model, p(2×2) and begun in the fcc hollows, and wasn't compared with others, such as mixed, clustered or misfitted ones. The clean slab was relaxed in each semilocal method, also from one random shake, which found nothing lower by over 0.02 eV. No other reconstruction was tried, whatever the real face does.", "method": {"r²SCAN+rVV10": "Plane-wave PAW in the DFT code, with a cutoff of 570 eV (the middle of a smooth one), 3 × 3 k-points centred on Γ, Gaussian smearing of 0.15 eV extrapolated to zero, and a dipole correction. Sites and saddles were run without spin, unless a test of each found a lower magnetic state. Each site and saddle is converged to 0.03 eV/Å on DFT's own forces, and each saddle's DFT curvature along its path is negative or nearly zero, unless a doubt says otherwise. Forces had an SCF tolerance of 1e-6 eV an atom, which is looser than the default. Each energy had the default, and the program's search for lower electronic states.", "PBEsol": "Converged in the same way at its own lattice constant (-0.2%), with a cutoff of 510 eV. Its points began at r²SCAN+rVV10's, and it had no search of its own for other sites or paths.", "RPBE": "Converged in the same way at its own lattice constant (+1.7%), with a cutoff of 510 eV. Its points began at r²SCAN+rVV10's, and it had no search of its own for other sites or paths.", "search": "The learned potential PET-MAD-S v1.6.0 and then PET-OMAD-S v1.0.0, corrected to this case's 12 r²SCAN+rVV10 points, proposed the structures. From 11 unlike places it found 3 sites and traced 6 paths between sites. Exchange with the surface's atoms isn't covered. Every energy here is DFT's, but which sites a saddle joins, and the stability of each point in other directions, rest on that corrected potential.", "left_out": "The energies have no zero-point or thermal part, and no spin–orbit coupling. The cell is neutral, and the surface has no defects but those named."}, "known_errors": ["No measurement on a strained, capped, alloyed or partly covered metal was compared. Against 87 measured barriers on flat faces, mostly of metals, r²SCAN+rVV10's median error is 26% (0.08 eV), more often too high than too low, which misses our mark of 20%. Between cases that share an adatom or a substrate and differ by over 0.1 eV, it has the right order in 169 of 186 pairs, with a mean error of 47% of the mean difference. The measurements have errors too, and those of different laboratories sometimes differ severalfold. On the 67 that all three have, the median errors are 25% in r²SCAN+rVV10, 26% in PBEsol and 19% in RPBE.", "Against 26 measured adsorption energies of metal atoms, nearly all on metals, r²SCAN+rVV10's median error is 26% (0.53 eV; always guessing the measured median gives 15%), and it binds too strongly in 21. That misses our mark of 10%.", "A harder search from other starts, begun on another potential, was made for 24 random cases of this sort. It changed none of 31 barriers by over 0.03 eV, and 2 more had a value in only one of the searches. Rearranged structures are only met by chance, and it met one over 0.1 eV below the usual search's lowest in 1 of those cases. In one its lowest site was 1.6 eV (20%) higher.", "In 15 random cases on flat metals, two more layers with a finer k-mesh and more vacuum changed barriers by a mean of 0.01 eV (2% of their mean size) and at most 0.03 eV, and adsorption energies by a mean of 0.04 eV (1% or less of their mean size) and at most 0.14 eV. In 1 case the larger cell gave no barrier. In one more the two cells' lowest sites were unlike structures, 2.8 eV apart.", "In 11 random cases on flat metals, a wider cell changed barriers by a mean of 0.01 eV (3% of their mean size) and at most 0.07 eV, and adsorption energies by a mean of 0.04 eV (1% of their mean size) and at most 0.11 eV. In one more the two cells' lowest sites were unlike structures, 1.1 eV apart."], "meanings": "An adsorption energy is from the clean slab and the free atom, and is negative where the atom binds. A barrier for hopping is the highest saddle on the lowest route that was found from the adatom's lowest site to a copy of it, less that site's energy. A structure counts as rearranged, and not as a site, if an atom of the slab has left its place, or if the adatom lies over 2 Å below where it would touch the slab from above (by covalent radii). The capping N isn't counted in that height, so a site may lie between the caps or under them. At a site the N may have moved to the next hollow, but not off the slab.", "doubts": ["Some of these results are doubtful; see the notes after them."], "energies_eV": {"barrier for hopping, in the easiest direction": {"r²SCAN+rVV10": 0.322, "PBEsol": 0.328, "RPBE": 0.188}, "adsorption energy": {"r²SCAN+rVV10": -3.356, "PBEsol": -3.219, "RPBE": -2.317}}, "agreement_between_methods": ["The barrier for hopping spans 0.140 eV among these 3 methods, or 50% of their mean size.", "The adsorption energy spans 1.039 eV among these 3 methods, or 35% of their mean size.", "They agree on the sign of each energy that more than one of them gives."], "rates_per_second": {"about": "At 25, 100, 250 and 400 °C, for crossing one copy of that saddle from the site that its barrier counts from, by transition-state theory with no tunnelling or recrossing. Every method takes r²SCAN+rVV10's prefactors, which treat the adatom alone, on a held slab, as a quantum harmonic oscillator. The prefactors haven't been checked against measurements, and an error of 0.1 eV in a barrier changes a rate 49-fold at 25 °C and 5.6-fold at 400 °C.", "hopping, in the easiest direction": {"prefactor": "2.9e12, 2.8e12, 2.8e12, 2.8e12 (from vibrations of 2.4, 4.7 and 6.3 THz at the site, and 4.2 and 6.2 THz across the saddle)", "r²SCAN+rVV10": "1.0e7, 1.3e8, 2.2e9, 1.1e10", "PBEsol": "8.2e6, 1.1e8, 2.0e9, 9.9e9", "RPBE": "1.9e9, 8.2e9, 4.4e10, 1.1e11", "fastest_over_slowest": "2.3e2, 78, 22, 11"}}, "routes_in_r²SCAN+rVV10": {"barrier for hopping, in the easiest direction": "Routes of this height span the whole plane. On the corrected potential one of them has 4 moves, of 1.4, 1.8, 1.8 and 1.4 Å, and advances by (5.5, 0.0) Å."}, "sites_and_saddles_in_r²SCAN+rVV10": {"lowest site": {"place": "an hcp hollow (above an atom of the second layer)", "nearest_neighbours_A": "1 N at 1.92, 1 Pt at 2.47, 1 Pt at 2.58, 1 Pt at 2.59", "height_over_the_clean_slab's_outermost_atom_A": 0.82, "most_displaced_atom_of_the_slab": "Pt, by 0.08 Å", "adatom's_Bader_charge_e": 0.59, "adatom's_Hirshfeld_moment_muB": 0.0, "change_in_the_work_function_eV": -0.62, "atoms_around_the_adatom_A": "Cu 0.00 0.00 0.00; N 0.00 1.76 -0.76; Pt 0.01 -1.46 -2.00; Pt -1.45 0.98 -1.90; Pt 1.46 0.98 -1.89; Pt -2.78 -1.39 -1.82; Pt 2.79 -1.39 -1.83; Pt 0.00 3.43 -1.82; N -2.78 -3.04 -0.80"}, "saddle of the hop": {"energy_over_the_lowest_site_eV": 0.322, "place": "a bridge", "nearest_neighbours_A": "2 Pt at 2.42", "height_over_the_clean_slab's_outermost_atom_A": 0.88, "most_displaced_atom_of_the_slab": "Pt, by 0.10 Å", "adatom's_Bader_charge_e": 0.46, "adatom's_Hirshfeld_moment_muB": 0.0, "change_in_the_work_function_eV": -0.69, "adatom's_rough_share_of_the_motion_along_the_path": 0.93, "atoms_around_the_adatom_A": "Cu 0.00 0.00 0.00; Pt 0.68 1.26 -1.95; Pt -0.75 -1.22 -1.95; Pt -2.04 1.18 -1.84; N 2.11 2.06 -0.85; N -0.73 -2.86 -0.85; Pt 2.04 -1.18 -2.04; N -3.49 2.02 -0.85; Pt 3.50 1.20 -1.91; Pt 0.71 -3.64 -1.91"}}, "clean_surface": {"work_function_eV": {"r²SCAN+rVV10": 5.94, "PBEsol": 5.87, "RPBE": 5.65}, "top_layer's_d_band_centre_from_the_Fermi_level_eV": {"r²SCAN+rVV10": {"Pt": -2.73}}}, "free_atom": {"moment_muB": {"r²SCAN+rVV10": 1.0, "PBEsol": 1.0, "RPBE": 1.0}}, "notes_on_the_results": {"doubts": ["For the lowest site, saddle of the hop and clean slab, the program warned in r²SCAN+rVV10 that it couldn't rule out a lower magnetic state."]}, "run_times": ["r²SCAN+rVV10 relaxation of a bulk metal in the DFT code (1 atoms): 10 s on 8 vCPUs (AMD EPYC).", "r²SCAN+rVV10 relaxation of a clean slab (68 atoms): 1,307 s on 16 vCPUs (AMD EPYC).", "search for sites and paths on the learned potential PET-MAD-S v1.6.0 (69 atoms): 191 s on 8 vCPUs (AMD EPYC).", "r²SCAN+rVV10 single points that steer the search in the DFT code, 3 runs (69 atoms): 11 to 26 s each on one H100.", "search for sites and paths on the learned potential PET-OMAD-S v1.0.0, corrected to the DFT points so far, 3 runs (69 atoms): 82 to 186 s each on 8 vCPUs (AMD EPYC, Intel Xeon).", "r²SCAN+rVV10 points that settle a minimum, and its search for lower states, in the DFT code (69 atoms): 76 s on one H100.", "r²SCAN+rVV10 points that settle a saddle, and its search for lower states, in the DFT code (69 atoms): 86 s on one H100.", "r²SCAN+rVV10 single point of a clean slab, with the search for lower states, in the DFT code (68 atoms): 3,372 s on 16 vCPUs (Intel Xeon).", "r²SCAN+rVV10 states of a free atom in the DFT code (1 atoms): 40 s on 8 vCPUs (AMD EPYC).", "r²SCAN+rVV10 single points for the adatom's vibrations in the DFT code, 2 runs (69 atoms): 29 s each on one H100.", "PBEsol relaxation of a bulk metal in the DFT code (1 atoms): 7 s on 8 vCPUs (AMD EPYC).", "PBEsol relaxation of a clean slab, 2 runs (68 atoms): 58 to 460 s each on 16 vCPUs (AMD EPYC 9755, Intel Xeon).", "PBEsol single point of a clean slab, with the search for lower states, in the DFT code (68 atoms): 463 s on 16 vCPUs (Intel Xeon).", "PBEsol states of a free atom in the DFT code (1 atoms): 11 s on 8 vCPUs (AMD EPYC).", "PBEsol points that settle a minimum, and its search for lower states, in the DFT code (69 atoms): 37 s on one H100.", "PBEsol points that settle a saddle, and its search for lower states, in the DFT code (69 atoms): 32 s on one H100.", "RPBE relaxation of a bulk metal in the DFT code (1 atoms): 8 s on 8 vCPUs (AMD EPYC).", "RPBE relaxation of a clean slab, 2 runs (68 atoms): 71 to 804 s each on 16 vCPUs (AMD EPYC 9755, Intel Xeon Platinum 8488C).", "RPBE single point of a clean slab, with the search for lower states, in the DFT code (68 atoms): 430 s on 16 vCPUs (Intel Xeon).", "RPBE states of a free atom in the DFT code (1 atoms): 12 s on 8 vCPUs (AMD EPYC).", "RPBE points that settle a minimum, and its search for lower states, in the DFT code (69 atoms): 39 s on one H100.", "RPBE points that settle a saddle, and its search for lower states, in the DFT code (69 atoms): 43 s on one H100."]}